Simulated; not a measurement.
{"formula": "Mg2Zn3SeS4", "space_group": "I-4m2", "property": "point defect", "of": {"defect": "Mg vacancy"}, "method": {"name": "r²SCAN supercell at one k-point, searched from several starting structures in PBEsol, corrected for its size, and set against HSE06's band edges", "program": "VASP 6.6.1, with our DFT code for the band edges and the permittivity, and pydefect 0.10.1 for the correction", "known_error": "This sort of defect wasn't checked systematically, but donors' levels deeper than 0.1 eV were 0.4 eV from measured ones on average, and anion vacancies' 0.6 eV, and localised holes were up to 0.8 eV too deep; formation energies were 0.5 eV off for Schottky and Frenkel pairs, nearly all in halides, and a like calculation of neutral oxygen vacancies was 0.8 eV off."}, "notes": ["Charges from +4 to −2 were calculated, in a supercell of 90 atoms whose images lie 11.7 Å apart. There, at one mean-value k-point, away from Γ, VASP relaxed 33 defect structures with PBEsol, and then, with r²SCAN, the best at each charge that the defect held. A relaxation stops, often at its first step in the second functional, once it is predicted to gain under 4 meV more in the first or 8 meV in the second, and that gain is counted. One that runs out of steps may have up to 50 meV left. The size correction (after Kumagai and Oba) uses a static permittivity of 7.5 to 7.9 by axis.", "At a charge of 0 or above, the vacancy's holes can bond the anions around it in many ways. So further starting structures brought those anions together, or moved one towards the empty site. The most promising new structures, if any, were also relaxed in r²SCAN, and count where it finds them clearly lower. A still lower one isn't ruled out.", "The remaining notes are on the crystal's structure and ground state.", "The gap in r²SCAN is typically 20 to 30% too narrow, by our tests."], "caution": "Some of these results are doubtful; see the notes after them.", "structure": {"cell": {"a": 3.917, "c": 27.898}, "sites": [["Mg", "4e", 0, 0, 0.1925], ["Zn", "2a", 0, 0, 0], ["Zn", "4e", 0, 0, 0.4066], ["Se", "2c", 0, 0.5, 0.25], ["S", "4f", 0, 0.5, 0.0467], ["S", "4f", 0, 0.5, 0.6403]], "relaxed_in": "r²SCAN", "starting_structure": "a calculated one, made by putting other elements into a structure from the Materials Project or the Crystallography Open Database and relaxing it with the learned potential PET-OMat"}, "values": {"host_band_gap_eV": 3.53, "stable_charges": [2, 0, -1, -2], "further_charges_may_be_stable": true, "transition_levels": [{"charges": "+2/0", "above_valence_band_eV": 0.68, "below_conduction_band_eV": 2.85}, {"charges": "0/-1", "above_valence_band_eV": null, "below_conduction_band_eV": null}, {"charges": "-1/-2", "above_valence_band_eV": 2.02, "below_conduction_band_eV": 1.51, "kind": "hole localised at the defect"}], "formation_energy_with_fermi_level_at_valence_band_top_eV": {"+4": 1.48, "+3": 1.07, "+2": 1.04, "0": 2.4, "-1": 3.17, "-2": 5.19}, "formation_energy_with_fermi_level_in_mid_gap_eV": 1.41, "growth_for_these_energies": {"favours_the_defect": "most", "chemical_potentials_from_elements_at_0_K_eV": {"Mg": -3.09}, "in_equilibrium_with": ["the phases into which the crystal would decompose, in its place", "elemental Se", "solid MgS from the Materials Project", "solid ZnS from the Materials Project", "solid ZnSe from the Materials Project"]}, "opposite_growth": {"chemical_potentials_from_elements_at_0_K_eV": {"Mg": -1.39}, "in_equilibrium_with": ["the phases into which the crystal would decompose, in its place", "elemental Zn", "solid MgS from the Materials Project", "solid ZnS from the Materials Project"], "adds_to_formation_energy_eV": 1.7}, "unpaired_electrons": {"+2": 0, "0": 0, "-1": 1, "-2": 0}, "capture_of_a_carrier": {"charge_before": -1, "captures": "electron", "zero_phonon_line_eV": 1.51, "relaxation_energy_eV": 0.41, "mean_phonon_energy_meV": 38, "huang_rhys_factor": 10.8, "classical_barrier_to_nonradiative_capture_eV": 0.74, "emission_peak_if_radiative_eV": 1.1, "emission_width_at_300_K_eV": 0.37}}, "ground_state": {"method": "r²SCAN", "program": "our DFT code", "energy_above_hull_meV_per_atom": 41, "magnetic_order": "none"}, "notes_on_the_results": {"notes": ["Aligned by the mean electrostatic potential, HSE06's valence-band top lies 0.45 eV below r²SCAN's, and its conduction-band bottom 0.12 eV above r²SCAN's, whose gap is 2.96 eV with the supercell's settings. Unless it is said below, a deep level stays put while those edges move, so its depth changes by that edge's shift.", "The level (+2/0) takes more than one electron at once, and there the charge +1 lies at most 0.68 eV higher (which is what a free hole adds to the charge of 0), so the size of any negative U isn't known. The level (0/−1) isn't settled, since if the localised hole comes out too deep, it comes out too near the valence band. The crossing (0/−2) doesn't depend on that, and lies 1.40 eV above the valence-band top. At the level (−1/−2) the hole is localised on a pair of Se that were 3.67 Å apart. Its energy is taken from the orbital that it empties, in the distorted cell with that orbital filled, since r²SCAN would spread it out, and moves with the valence-band top from r²SCAN to HSE06.", "At a charge of −2, its 2 nearest S (at first 2.44 Å away) move about 0.05 Å inwards, and its 2 nearest Se (at first 2.53 Å away) move about 0.1 Å inwards. At a charge of 0, one Se atom nearby moves 1.0 Å towards the site, and then has 1 Se at 2.41 Å and 2 Mg at 2.64 Å, while one other Se atom moves 0.6 Å. At a charge of +2, one Se atom nearby moves 3.0 Å, into the empty site, and then has 2 S at 2.41 Å and 1 Se at 2.70 Å. At a charge of −1 the defect has the localised hole. It is shared by two Se, which close from 3.67 to 3.43 Å and hold 42% of its orbital each.", "At a charge of +4 it or the atoms near it can rearrange, but the best such structure that was found misses being stable by 0.45 eV where it comes nearest: one S atom nearby moves 2.3 Å, into the empty site, and then has 1 S at 2.10 Å and 1 Se at 2.17 Å, and 4 atoms have between them formed 1 S–S bond of 2.10 Å, 1 S–Se bond of 2.17 Å and 1 Se–Se bond of 2.39 Å.", "These energies put the crystal 41 meV per atom above its competing phases of other formulas, so it is taken as level with them, which narrows the chemical potentials' range or fixes them.", "At a charge of −1 the defect can capture an electron from the conduction-band bottom, which frees 1.51 eV. The atoms then move, by 2.3 amu^½ Å in mass-weighted distance, and give 0.41 eV to phonons, so the emission peaks at 1.10 eV. Of that relaxation, 0.11 eV is the correction for the cell's size, mostly for the ions' polarisation beyond it. The motion and its forces are only those within the cell. By the forces that set off that motion, the phonons' mean energy is 38 meV, and so the Huang–Rhys factor is 11. That makes the band 0.29 eV wide at half its height in the cold, and 0.37 eV at 300 K. The two states' parabolas cross 0.74 eV up, which is the classical barrier to capture without light. Any error in HSE06's gap passes into these energies. Stiff modes rule the phonons' mean energy, so the Huang–Rhys factor is a lower bound. In our tests in GaN, this method's emission peaks were 0.15 to 0.9 eV too low.", "These numbers aren't settled, and are only for information. Counted from the valence-band top, the runs put the level (0/−1) at 0.78 eV.", "With the Fermi level less than 0.93 eV below the conduction-band bottom its energy is below zero, so it would form until it had pushed the Fermi level back.", "The size correction reaches 2.5 eV, so the energy at a charge of +4 is less sure. At a charge of +2 it has in effect become Se on Mg's site beside a vacancy of Se. No barrier to that change was calculated, so a plain vacancy may persist, with other levels. Only the nearest neighbours are listed, so longer bonds may be left out. HSE06 often makes so wide a gap too narrow, by a few tenths of an eV or, in the widest, by over 2 eV, so levels may lie further from one edge or both than is given, and one just inside the true gap may be missed. The edges' error also passes into the formation energies of charged states, and of those with a shallow or localised carrier."]}, "run_times": {"this_property": ["Our DFT code, r²SCAN single point (10 atoms, 49 k-points): 7 s on 4 vCPUs (AMD EPYC).", "Our DFT code, HSE06 single point with band energies (10 atoms, 49 k-points, bands at 2 k-points): 62 s on 16 vCPUs (AMD EPYC).", "Our DFT code, r²SCAN single point with band energies (10 atoms, 144 k-points, bands at 4 k-points): 10 s on 4 vCPUs (AMD EPYC).", "Our DFT code, r²SCAN DFPT Γ-point phonons, permittivity and Born charges with their ground state (10 atoms, 81 k-points, further k-points of its own for the field's response): 51 s on 4 vCPUs (AMD EPYC 9R45).", "pydefect, finite-size charge corrections, 40 runs: 2 to 8 s each on 4 vCPUs (AMD EPYC), summing to 1.9 min.", "Its runs, timed or not, include those on the perfect crystal, and any on an element, but not those behind its hull of competing phases."]}}